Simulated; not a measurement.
{"formula": "ScInO3", "space_group": "R-3", "property": "Seebeck coefficient against doping and temperature", "of": {"carriers": "holes"}, "method": {"name": "Boltzmann equation at a constant relaxation time, on r²SCAN's bands with spin–orbit coupling", "program": "The DFT code and BoltzTraP2 26.3.1", "known_error": "In our only tests with gaps over 1 eV in r²SCAN, on three oxides and TiCoSb, whose gaps reach 2.2 eV, it fell short of all 14 measured coefficients, typically by a third."}, "notes": ["BoltzTraP2 interpolated the bands from 290 k-points that symmetry leaves distinct, and misses further points near the edges by about 3 meV.", "Each mass is that of one parabolic band with as many holes and the same conductivity or Seebeck coefficient.", "The values without an axis are for grains of all orientations side by side.", "While one sign of carrier conducts, the coefficient depends on how the relaxation time changes with energy, and not on its length. The second set of values has scattering in proportion to the density of states, which in doped crystals missed measurements by more, nearly always falling short, and sometimes had the wrong sign.", "Doping only moves the Fermi level in the static crystal's bands, which is crude at 10²¹ per cm³. Phonon drag and polarons are left out, and whether the crystal can be so doped or so heated isn't calculated.", "The remaining notes are on the crystal's structure and ground state.", "The gap in r²SCAN is typically 20 to 30% too narrow, by our tests."], "caution": "Some of these results are doubtful; see the notes after them.", "structure": {"cell": {"a": 5.418, "c": 14.408}, "sites": [["Sc", "6c", 0, 0, 0.1455], ["In", "6c", 0, 0, 0.3579], ["O", "18f", 0.0082, 0.3029, 0.7519]], "relaxed_in": "r²SCAN", "starting_structure": "a calculated one from the Open Quantum Materials Database"}, "values": {"net_doping_per_cm3": [1e+18, 1e+19, 1e+20, 1e+21], "seebeck_coefficient_microvolt_per_K": {"300 K": [786, 588, 391, 202], "600 K": [855, 656, 458, 261], "900 K": [889, 690, 492, 294]}, "seebeck_coefficient_with_scattering_by_density_of_states_microvolt_per_K": {"300 K": [714, 516, 320, 141], "600 K": [817, 619, 421, 229], "900 K": [868, 670, 472, 276]}, "seebeck_coefficient_by_axis_microvolt_per_K": {"a": {"300 K": [787, 588, 391, 203], "600 K": [856, 658, 459, 262], "900 K": [888, 690, 492, 293]}, "c": {"300 K": [786, 588, 390, 200], "600 K": [853, 654, 456, 258], "900 K": [889, 691, 493, 295]}}, "conductivity_over_relaxation_time_1e18_per_ohm_m_s": {"300 K": [0.011, 0.11, 1.1, 10], "600 K": [0.0078, 0.078, 0.78, 7.5], "900 K": [0.0061, 0.061, 0.61, 5.9]}, "conductivity_over_relaxation_time_by_axis_1e18_per_ohm_m_s": {"a": {"300 K": [0.011, 0.11, 1.1, 10], "600 K": [0.0079, 0.079, 0.79, 7.6], "900 K": [0.0062, 0.062, 0.61, 6.0]}, "c": {"300 K": [0.011, 0.11, 1.1, 10], "600 K": [0.0077, 0.077, 0.76, 7.3], "900 K": [0.006, 0.06, 0.59, 5.7]}}, "fermi_level_below_the_valence_band_top_eV": {"300 K": [-0.17, -0.11, -0.05, 0.01], "600 K": [-0.41, -0.29, -0.17, -0.04], "900 K": [-0.66, -0.48, -0.3, -0.12]}, "conductivity_mass_in_electron_masses": {"300 K": [2.6, 2.6, 2.6, 2.7], "600 K": [3.6, 3.6, 3.6, 3.8], "900 K": [4.6, 4.6, 4.6, 4.8]}, "seebeck_mass_in_electron_masses": {"300 K": [9.7, 9.7, 9.7, 9.7], "600 K": [8.2, 8.2, 8.2, 8.0], "900 K": [7.1, 7.1, 7.1, 7.0]}, "highest_power_factor_over_relaxation_time_1e10_W_per_m_K2_s": {"300 K": 42, "600 K": 51, "900 K": 51}, "doping_at_that_power_factor_per_cm3": {"300 K": 1e+21, "600 K": 1e+21, "900 K": 1e+21}, "seebeck_coefficient_at_that_power_factor_microvolt_per_K": {"300 K": 202, "600 K": 261, "900 K": 294}, "gap_of_these_bands_eV": 3.9}, "ground_state": {"method": "r²SCAN", "program": "dft", "energy_above_hull_meV_per_atom": 37, "magnetic_order": "none"}, "notes_on_the_results": {"notes": ["The bands have a gap of 3.90 eV, against a gap of 3.90 eV without spin–orbit coupling.", "Within 0.3 eV of their top, the valence bands have maxima at a point near k = (0.49, −0.38, 0.15) (6 valleys), at a point near k = (0, 0, 0.79) (2 valleys, 0.09 eV lower), at a point near k = (0.12, 0.13, 0.2) (6 valleys, 0.10 eV lower) and at a point near k = (0.07, −0.06, 0.06) (one valley, 0.23 eV lower). Here k is in the reciprocal axes of the conventional cell. Valleys with a barrier of under 15 meV between them count as one.", "The highest power factor is sought among the dopings of 10¹⁷ to 10²¹ per cm³ that give the coefficient the carriers' own sign, and leave the Fermi level within 0.5 eV of the gap. At 300, 600 and 900 K it is still rising at one of those limits."]}, "run_times": {"this_property": ["r²SCAN+SOC single point with band energies, 3 runs (10 atoms, 98 k-points): from 7 s (bands at 28 k-points) to 20 s (bands at 242 k-points) on 16 vCPUs (AMD EPYC), summing to 35 s.", "BoltzTraP2, band interpolation and Boltzmann transport (10 atoms, 9 bands, 290 irreducible k-points): 10 s on 4 vCPUs (AMD EPYC).", "BoltzTraP2, band interpolation and search for valleys (10 atoms, 9 bands, 290 irreducible k-points): 5 s on 4 vCPUs (AMD EPYC).", "Together these used 10 vCPU-minutes."]}}